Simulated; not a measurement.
{"formula": "Cu2Hg0.5Fe0.5SiS4", "space_group": "Pmn2_1", "property": "random alloy", "of": {"alloy": "Cu2Hg1-xFexSiS4", "x": 0.5}, "method": {"name": "r²SCAN on a special quasirandom cell of 128 atoms, at 0 K and without the entropy of mixing; the gap is HSE06's without spin–orbit coupling, from that cell's highest filled level to its lowest empty one", "program": "The DFT code, and icet 4.0 for the arrangement", "known_error": "In our tests on 44 magnetic insulators of 3d metals, HSE06 missed the measured gap, mostly an edge of absorption, by 0.7 eV on average, and was usually too wide."}, "notes": ["The gap is that of one small arrangement, whose outermost levels may lie on a few atoms, so it can differ in a larger cell.", "In our tests two codes' mixing energies differed by up to 1.3 meV per atom, which here would be 0.04 eV in the interaction parameter.", "Without a U, r²SCAN's gap in a compound with moments on an open d shell can be several times too narrow, or missing.", "r²SCAN can choose the wrong magnetic order for an end member, or give one to a crystal that really has none.", "Spin–orbit coupling is left out, which may narrow the gap.", "The distances are means over each shared site's 4 nearest atoms."], "values": {"band_gap_eV": 2.13, "mixing_energy_meV_per_atom": 3.3, "interaction_parameter_eV_per_shared_site": 0.105, "formation_energy_eV_per_atom": -0.53, "net_spin_moment_μB_per_atom": null, "mean_sizes_of_spin_moments_in_atomic_spheres_μB": {"Fe": 3.23}, "density_g_per_cm3": 4.61, "volume_Å3_per_atom": 18.54, "volume_above_vegards_law_percent": 0.0, "mean_nearest_neighbour_distances_Å": {"Hg–S": 2.56, "Fe–S": 2.35}}, "structure": {"cell": {"a": 7.495, "b": 6.395, "c": 6.189}, "sites": [["Cu", "4b", 0.2487, 0.1731, 0], [{"Hg": 0.5, "Fe": 0.5}, "2a", 0, 0.347, 0.5041], ["Si", "2a", 0, 0.6759, 0.0084], ["S", "2a", 0, 0.3549, 0.109], ["S", "2a", 0, 0.6958, 0.6619], ["S", "4b", 0.23, 0.8361, 0.1321]], "relaxed_in": "r²SCAN", "starting_structure": "one between the relaxed Cu2HgSiS4 and Cu2FeSiS4, both begun in the structure of Cu2HgSiS4, which is a calculated one from the Materials Project"}, "ground_state": {"method": "r²SCAN", "program": "dft", "energy_above_hull_meV_per_atom": 15}, "notes_on_the_results": {"notes": ["Among measured and predicted phases the hull is of Cu3SiS4 (I-42m), CuFeS2 (I-42d), SiS2 (Ibam) and Hg, and lies 12 meV per atom below the end members in this structure, from which the mixing energy is taken.", "The cell's spins were started in the antiferromagnetic order that was found for Cu2FeSiS4. No other start was tried, so a lower state may exist, and a real alloy's spins may be disordered. The mixing energy is taken from each end member's own lowest state, which for Cu2HgSiS4 has no moments.", "The cell's net moment of 0.13 μB per atom doesn't count as a value, since it depends on how this one arrangement shares the atoms between the two directions of spin.", "The structure is the supercell's average, in Cu2HgSiS4's symmetry, and the atoms lie up to 0.14 Å from its sites. A learned potential took the relaxation's first steps, and DFT finished it.", "The formation energy is relative to fcc Cu, ferromagnetic bcc Fe, solid Hg, diamond Si and orthorhombic S₈."]}, "run_times": {"this_property": ["r²SCAN single point, 4 runs (16 atoms): from 17 s (36 k-points) to 40 s (192 k-points) on 4 vCPUs (AMD EPYC), summing to 1.8 min.", "r²SCAN relaxation (16 atoms, 72 k-points, 5 steps): 10 s on 16 vCPUs (AMD EPYC).", "r²SCAN single point with band energies (16 atoms, 72 k-points, bands at 95 k-points): 18 s on 16 vCPUs (AMD EPYC).", "r²SCAN single point with band energies (16 atoms, 72 k-points, bands at 4 k-points): 21 s on 4 vCPUs (AMD EPYC).", "r²SCAN+SOC single point with band energies (16 atoms, 36 k-points, bands at 12 k-points): 22 s on 16 vCPUs (AMD EPYC).", "The learned potential PET-OMat, first guess at the structure, which DFT may not use (16 atoms): 7 s on 4 vCPUs (Intel Xeon).", "r²SCAN single point, 8 runs (16 atoms): from 11 s (48 k-points, light settings) to 40 s (48 k-points, spin-polarised, light settings) on 4 vCPUs, summing to 3.2 min.", "r²SCAN single point, 14 runs (spin-polarised): from 17 s (32 atoms, 24 k-points, light settings) to 9.4 min (128 atoms, 3×3×3 k-mesh) on 16 vCPUs (Intel Xeon), summing to 14 min.", "r²SCAN relaxation, 3 runs (spin-polarised): from 12 s (16 atoms, 36 k-points, 5 steps) to 8.4 min (128 atoms, 12 k-points, 4 steps) on 16 vCPUs, summing to 9.1 min.", "r²SCAN single point with band energies, 5 runs (spin-polarised): from 60 s (32 atoms, 75 k-points, bands at 15 k-points) to 29 min (128 atoms, 3×3×3 k-mesh, bands at 38 k-points) on 16 vCPUs (Intel Xeon), summing to 63 min.", "The learned potential PET-OMat, relaxations of the shaken end members, with the choice of their supercell (128 atoms): 47 s on 4 vCPUs (AMD EPYC).", "icet and the learned potential PET-OMat, search for a special quasirandom structure, and its relaxation to start DFT from (128 atoms): 52 s on 4 vCPUs (AMD EPYC).", "HSE06 single point with band energies (128 atoms, 4 k-points, bands at 3 k-points, spin-polarised): 25 min on 32 vCPUs (Intel Xeon).", "Together these used 37 vCPU-hours.", "Of these, the runs added for a random alloy's supercell (methods run: r²SCAN, a learned potential, HSE06) used 37 vCPU-hours.", "A calculation may also rest on runs that weren't added for it.", "Its runs, timed or not, include those on its pure end members."]}}